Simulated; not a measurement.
{"formula": "Zr5RuSb2", "space_group": "I4/mcm", "property": "plasma frequency and Fermi velocity", "method": {"name": "r²SCAN", "program": "The DFT code and BoltzTraP2 26.3.1", "known_error": "In our tests on 28 metals, its plasma frequencies missed the measured ones by 13% in the median and were mostly too high, most of all in the magnets Fe and FeSn, at 1.7 and 2.6 times the measured."}, "notes": ["BoltzTraP2 interpolated the bands from 430 irreducible k-points. The sums over the Fermi surface are at 300 K, without spin–orbit coupling. The plasma frequency is Drude's, unscreened. All electrons are taken to have one mean free path λ, which isn't calculated. Correlations that make electrons heavier are left out."], "structure": {"cell": {"a": 11.089, "c": 5.649}, "sites": [["Zr", "4b", 0, 0.5, 0.25], ["Zr", "16k", 0.0732, 0.2055, 0], ["Ru", "4a", 0, 0, 0.25], ["Sb", "8h", 0.1628, 0.6628, 0]], "relaxed_in": "r²SCAN", "starting_structure": "a calculated one, made by putting other elements into a structure from the Materials Project or the Crystallography Open Database and relaxing it with the learned potential PET-OMat"}, "values": {"plasma_frequency_eV": 2.45, "rms_fermi_velocity_1e5_m_per_s": 2.31, "resistivity_times_mean_free_path_1e-16_ohm_m2": 21.0, "lowest_plasma_frequency_eV": 2.28, "highest_plasma_frequency_eV": 2.75, "resistivity_times_mean_free_path_along_best_axis_1e-16_ohm_m2": 16.3, "resistivity_times_mean_free_path_along_worst_axis_1e-16_ohm_m2": 24.5}, "ground_state": {"method": "r²SCAN", "program": "dft", "energy_above_hull_meV_per_atom": 74, "magnetic_order": "none"}, "notes_on_the_results": {"notes": ["The plasma frequency is 2.28 eV in the ab plane and 2.75 along c, with a root mean square of 2.45. On their own k-mesh, these sums have 0.93 states per eV and atom at the Fermi level.", "The resistivity times λ is 24.5 × 10⁻¹⁶ Ω m² in the ab plane and 16.3 along c, with a harmonic mean of 21.0."]}, "run_times": {"this_property": ["r²SCAN single point with band energies, 7 runs (16 atoms, 160 k-points): from 10 s (bands at 36 k-points) to 64 s (bands at 320 k-points) on 16 vCPUs, summing to 3.7 min.", "BoltzTraP2, band interpolation and Boltzmann transport, 4 runs (16 atoms, 10 bands): from 4 s (195 irreducible k-points) to 5 s (430 irreducible k-points) on 4 vCPUs (AMD EPYC), summing to 19 s.", "Together these used 61 vCPU-minutes."]}}